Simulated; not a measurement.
{"formula": "Rb2PbHfS4", "space_group": "C2/c", "property": "relaxed structure and formation energy", "method": {"name": "r²SCAN+rVV10", "program": "dft"}, "notes": ["A learned potential took the relaxation's first steps, and DFT finished it. No distortion of lower symmetry was looked for, except any that an order of spins or orbitals brings, so the crystal may be unstable against one.", "The values with spin–orbit coupling rest on a further run, with no atom moved. All the others leave it out. In our tests on four compounds of Pb, formation energies lay 0.12 eV per atom below measured enthalpies on average without the coupling, and 0.03 below with it.", "The hull is built from a list of measured and predicted phases of these elements, in the same method. Most of those were relaxed by a learned potential and then loosely by DFT, which in a few left the potential's cell as it was.", "In our tests the cohesive energies of 22 transition metals missed by 0.4 eV per atom on average, and a compound carries its elements' errors in proportion.", "Without spin–orbit coupling, which lowers free atoms of Tl, Pb, Bi and Po, the cohesive energy is too high.", "A label such as S1 counts that element's sites, in the structure's order.", "The formation energy is relative to bcc Rb, fcc Pb, hcp Hf and orthorhombic S₈.", "Our list of phases has no other structure of this formula, so none was compared.", "The gap in r²SCAN+rVV10 is typically 20 to 30% too narrow, by our tests."], "values": {"formation_energy_eV_per_atom": -1.479, "energy_above_hull_meV_per_atom": 0, "cohesive_energy_eV_per_atom": 4.45, "band_gap_eV": 2.32, "gap_is_direct": false, "least_direct_gap_eV": 2.57, "density_g_per_cm3": 5.36, "volume_Å3_per_atom": 26.52, "magnetic_order": "none", "formation_energy_with_spin_orbit_eV_per_atom": -1.446, "band_gap_with_spin_orbit_eV": 2.25, "least_direct_gap_with_spin_orbit_eV": 2.45, "dimensions_of_bonding": 3, "is_polar": false, "nearest_neighbours_Å": {"Hf–S": 2.5, "Pb–S": 2.92, "Rb–S": 3.24}, "neighbours": {"Rb": "6 S at 3.24 to 3.34 Å", "Pb": "6 S (2 at 2.92, 2 at 2.95 and 2 at 2.99 Å) [PbS₆ octahedron, angles 74 to 104°]", "Hf": "6 S (2 at 2.50, 2 at 2.59 and 2 at 2.66 Å) [HfS₆ octahedron, angles 80 to 94°]", "S1": "2 Hf at 2.59 and 2.66 Å, 1 Pb at 2.92 Å and 3 Rb (1 at 3.24, 1 at 3.33 and 1 at 3.34 Å)", "S2": "1 Hf at 2.50 Å, 2 Pb at 2.95 and 2.99 Å and 3 Rb (1 at 3.24, 1 at 3.26 and 1 at 3.31 Å)"}, "shortest_distances_of_other_pairs_Å": {"Rb–Rb": 3.72}, "lowest_mixture_of_other_formulas": [{"formula": "Rb2HfS3", "space_group": "Pnma", "share_of_atoms": 0.75, "formation_energy_eV_per_atom": -1.735, "structure_is_from": "Alexandria"}, {"formula": "PbS", "space_group": "Fm-3m", "share_of_atoms": 0.25, "formation_energy_eV_per_atom": -0.671, "structure_is_from": "the Materials Project"}], "energy_above_that_mixture_meV_per_atom": -10}, "structure": {"cell": {"a": 15.763, "b": 8.295, "c": 6.852, "beta": 108.71}, "sites": [["Rb", "8f", 0.245, 0.1165, 0.2141], ["Pb", "4e", 0, 0.8749, 0.25], ["Hf", "4e", 0, 0.3743, 0.25], ["S", "8f", 0.0925, 0.3969, 0.9999], ["S", "8f", 0.1028, 0.1637, 0.4614]], "relaxed_in": "r²SCAN+rVV10", "before_relaxation": {"source": "a guess, made by putting other elements into another crystal's structure, and relaxing or resizing it with learned potentials", "space_group": "C2/c", "cell": {"a": 15.852, "b": 8.324, "c": 6.899, "beta": 108.55}, "sites": [["Rb", "8f", 0.2449, 0.1166, 0.2163], ["Pb", "4e", 0, 0.8759, 0.25], ["Hf", "4e", 0, 0.3754, 0.25], ["S", "8f", 0.092, 0.3977, 0.9996], ["S", "8f", 0.1018, 0.1642, 0.4605]]}}, "notes_on_the_results": {"notes": ["Through its 6 S, Pb shares edges with 2 Pb and 4 Hf. Through its 6 S, Hf shares edges with 4 Pb and 2 Hf. That count leaves out Rb.", "The relaxed crystal is itself among the listed phases, one built by analogy with a form of Tl₂PbHfS₄.", "No moments survive from a start with parallel spins.", "The band gap is indirect, from the zone-boundary point k = (0.5, 0.5, 0) to the zone-boundary point k = (0, 0, 0.5). The least direct gap lies at a point near k = (0, 0.47, 0). Here k is in the reciprocal axes of the conventional cell."], "on_the_method": {"known_error": "On compounds with a large volume per atom in our tests, it missed measured formation enthalpies by 0.06 eV per atom and volumes by 1.7% on average. Its competing phases and elements may have used any of our builds. Put on one zero, their energies agreed within 0.13 meV per atom in nine of ten, but about one magnetic run in fifty ended in another state."}}, "run_times": {"relaxation_and_ground_state": ["The learned potential PET-MAD, first guess at the structure, which DFT may not use (16 atoms): 13 s on 4 vCPUs (AMD EPYC).", "r²SCAN+rVV10 single point, 2 runs (16 atoms): 20 s (16 k-points) and 27 s (24 k-points, spin-polarised) on 4 vCPUs (Intel Xeon).", "r²SCAN+rVV10 single point (16 atoms, 120 k-points): 22 s on 16 vCPUs (Intel Xeon).", "r²SCAN+rVV10 relaxation (16 atoms, 24 k-points, 6 steps): 26 s on 16 vCPUs (Intel Xeon).", "r²SCAN+rVV10 single point with band energies, 2 runs (16 atoms, 24 k-points): 8 s (bands at 32 k-points) and 20 s (bands at 78 k-points) on 16 vCPUs.", "r²SCAN+rVV10 single point with band energies (16 atoms, 24 k-points, bands at 11 k-points): 32 s on 4 vCPUs (Intel Xeon).", "r²SCAN+rVV10+SOC single point with band energies (16 atoms, 16 k-points, bands at 13 k-points): 27 s on 16 vCPUs (Intel Xeon).", "Together these used 34 vCPU-minutes."]}}